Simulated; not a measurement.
{"material": "amorphous SiO₂/largely crystalline HfO₂ with an oxide layer of 75% La and 25% Mg", "family": "dipole layers between amorphous silica and largely crystalline hafnia", "design": {"dopant": "La", "codopant": "Mg", "share": 25}, "added_cations_1e14_per_cm2": {"La": 5.44, "Mg": 1.81}, "method": "Learned potentials made this structure. NEP89 quenched the two films, and PET-MAD relaxed them, and then, with every mass set to 25 u, melted the middle of the stack at 5000 K, held it at 3200 K for 4.5 ps, cooled it to 1400 K in 9 ps and then to 100 K, and relaxed it. r²SCAN at 500 eV (PAW, Γ point, dipole correction) then relaxed it for up to 12 steps, towards 0.12 eV/Å. Atoms tagged 0 stayed where the potentials put them, and those tagged 2 moved as one body. The undoped stacks' and crystalline oxides' values were calculated beforehand in the DFT code, with the same PAW files. A threshold shift is the vacuum step of a blank, which is the same stack with a layer of HfO₂, less this stack's.", "check_against_measurements": "This method missed its check: for six elements, differences between mean shifts were 0.32 V off, where 0.25 was allowed and predicting no change gives 0.44. That supports a large change's direction, and not its size. The other quantities are unchecked.", "limits": "There is no silicon channel, gate metal or fixed charge, and the layer was put at the interface by hand. The potentials have no explicit long-range electrostatics. PET-MAD's energies favour large dipoles more than r²SCAN's do, so it probably exaggerates differences between layers. The slab's free faces can set its gap. The melt's height is fixed by an assumed volume for each oxide, which the added thickness mostly repeats.", "note": "This is one small glass. Its step scatters from glass to glass by 0.6 to 1.2 V, depending on the layer, so only the mean of many is a prediction. A state's shares are as the DFT code divides it among the atoms, and another division would give other shares.", "zero_of_the_shifts": "The blank only adds HfO₂ to HfO₂, which should shift nothing, yet its vacuum step lies 0.26 ± 0.05 V from that of the stack with no layer, for an unknown cause. So the zero of these shifts is unsure by about that much, and those from the blank were mostly more negative than the measured ones.", "threshold_shift_of_all_cells_V": {"mean": -0.544, "standard_error": 0.069, "cells": 126, "mean_from_the_stack_with_no_layer": -0.279}, "r2SCAN": {"vacuum_step_hafnia_less_silica_eV": -1.076, "slab_gap_eV": 4.325, "highest_filled_state_shares": {"Si": 0.02, "O": 0.94, "Hf": 0.01, "La": 0.03, "Mg": 0.01}, "lowest_empty_state_shares": {"Si": 0.03, "O": 0.43, "Hf": 0.17, "La": 0.35, "Mg": 0.02}, "threshold_shift_V": -0.32, "largest_force_left_eV_per_angstrom": 0.069, "dopants": {"La": {"effective_coordination_number": 5.58, "oxygen_bond_angstrom": 2.422, "share_of_its_oxygens_on_Si": 0.48, "share_of_its_oxygens_on_Hf": 0.59}, "Mg": {"effective_coordination_number": 3.72, "oxygen_bond_angstrom": 1.981, "share_of_its_oxygens_on_Si": 0.83, "share_of_its_oxygens_on_Hf": 0.17}}, "Si_O_Si_bridges": 41, "oxygens_on_one_Si": 14, "O_O_bonds": 0}, "structure_from_the_learned_potentials": {"cell_angstrom": [10.5, 10.5, 29.0], "elements": "Si O O Si O O O O O O O O O O Si O O O O Si O Si O Si O O O Si O O Si O Si Si O O O O O Si O O Si Si Si Si Si O O O O O O Si Si O O O Si Si Si Si O O O O O O Si Si O O O O Hf O O Hf Hf O O Hf O O O O O Hf Hf O O Hf Hf O O Hf O O O O O Hf O O O Hf Hf Hf O O Hf O O O Hf O O O O O O O O Hf O Hf Hf Hf Hf O O O O O O O O Hf Hf Hf Hf O O O La O La Mg La O O O La La O O O O O O La Mg O", "tags": "1001111100110100100000001010110110011001000101000001100100111100111110012212212222211111122211212111212122211212122211221122112121112212122211111111111111111111111", "positions_angstrom": [[5.768, 5.366, 9.857], [6.033, 1.217, 6.288], [3.886, 8.082, 8.604], [1.816, 2.867, 12.665], [0.7, 2.227, 11.627], [9.644, 6.954, 11.18], [10.46, 0.651, 9.494], [8.345, 4.728, 11.684], [4.447, 2.524, 8.014], [1.002, 2.716, 5.251], [1.089, 3.874, 13.735], [8.887, 3.442, 9.361], [8.086, 0.843, 7.974], [1.293, 7.733, 9.637], [3.244, 1.565, 8.544], [6.092, 9.52, 7.82], [7.278, 7.124, 12.605], [9.304, 9.105, 8.023], [6.905, 5.936, 6.016], [1.547, 9.244, 5.855], [5.449, 5.414, 8.267], [9.769, 4.477, 8.484], [0.288, 3.91, 7.383], [2.596, 6.413, 5.978], [8.933, 0.053, 12.875], [10.462, 9.365, 5.576], [8.212, 10.151, 10.35], [6.982, 0.121, 6.99], [4.442, 5.64, 10.806], [2.415, 1.642, 13.527], [2.14, 1.703, 5.866], [6.992, 6.434, 10.197], [3.231, 5.369, 11.916], [4.805, 9.402, 8.791], [7.857, 9.764, 5.922], [6.378, 3.888, 10.207], [3.668, 5.776, 13.435], [8.753, 5.523, 7.793], [1.642, 5.239, 5.38], [10.436, 3.455, 14.855], [5.622, 3.816, 6.115], [9.032, 7.354, 5.959], [8.516, 5.862, 6.229], [6.375, 8.259, 16.277], [4.952, 2.414, 6.464], [1.112, 0.975, 10.621], [9.152, 8.893, 6.387], [4.192, 6.049, 5.958], [2.104, 0.169, 5.314], [2.278, 7.878, 5.273], [9.487, 4.816, 5.368], [7.945, 2.103, 11.403], [5.252, 7.049, 15.943], [5.515, 5.344, 6.631], [2.284, 7.912, 8.355], [5.172, 9.461, 10.336], [2.138, 6.531, 7.533], [2.01, 1.713, 7.502], [9.056, 10.44, 8.98], [0.597, 6.516, 10.487], [8.11, 6.346, 11.467], [7.905, 3.515, 10.666], [3.814, 0.082, 8.382], [1.738, 9.137, 7.458], [0.228, 5.261, 9.543], [2.553, 1.608, 10.007], [1.799, 6.083, 11.522], [1.564, 10.252, 11.563], [7.891, 0.512, 11.758], [0.465, 4.179, 5.793], [3.65, 2.209, 5.516], [3.77, 1.073, 17.725], [7.376, 10.13, 23.683], [2.128, 3.118, 23.7], [7.734, 8.37, 19.652], [2.128, 10.123, 23.688], [4.571, 6.615, 23.749], [2.432, 8.438, 19.622], [6.0, 3.119, 22.209], [9.815, 3.122, 23.746], [7.375, 3.126, 23.676], [0.755, 10.124, 22.216], [9.817, 6.626, 23.74], [1.144, 5.01, 18.058], [8.881, 3.194, 19.81], [1.203, 1.348, 18.026], [3.623, 10.179, 19.846], [2.381, 1.534, 16.287], [7.653, 4.87, 19.627], [2.127, 6.626, 23.699], [4.571, 3.113, 23.744], [0.757, 3.125, 22.225], [2.493, 4.855, 19.602], [2.109, 10.377, 15.432], [10.14, 4.873, 21.931], [5.089, 10.079, 18.317], [2.164, 8.371, 21.736], [1.06, 10.122, 20.015], [6.275, 9.99, 20.027], [5.865, 9.795, 16.184], [7.412, 8.373, 21.731], [10.288, 6.639, 18.571], [10.138, 8.375, 21.925], [1.035, 6.624, 20.127], [2.167, 4.876, 21.743], [8.67, 8.374, 23.313], [3.42, 1.366, 23.321], [7.75, 1.449, 19.593], [3.503, 3.103, 19.544], [7.414, 4.881, 21.727], [2.48, 1.336, 19.642], [4.57, 10.116, 23.747], [8.816, 6.586, 19.978], [9.817, 10.124, 23.739], [8.667, 1.374, 23.31], [7.41, 1.374, 21.725], [3.561, 3.169, 15.881], [6.252, 6.665, 20.085], [10.139, 1.377, 21.926], [4.884, 1.367, 21.925], [3.894, 8.387, 18.112], [6.939, 3.156, 15.966], [4.889, 4.87, 21.934], [3.419, 8.365, 23.322], [6.373, 3.155, 19.985], [4.964, 6.667, 18.443], [8.667, 4.873, 23.313], [10.241, 9.999, 18.086], [6.001, 10.119, 22.214], [1.009, 3.144, 20.013], [9.104, 8.227, 18.099], [1.084, 8.288, 18.099], [2.164, 1.378, 21.737], [4.887, 8.367, 21.931], [9.11, 4.942, 17.974], [7.377, 6.625, 23.692], [6.502, 1.129, 18.034], [0.758, 6.624, 22.222], [6.006, 6.62, 22.219], [3.422, 4.867, 23.327], [10.334, 3.188, 18.347], [6.435, 8.224, 17.997], [3.543, 6.603, 19.907], [9.121, 1.575, 17.934], [5.219, 3.148, 17.662], [9.794, 4.874, 15.186], [7.847, 1.024, 15.788], [6.256, 8.648, 11.77], [3.997, 0.058, 12.229], [7.708, 7.741, 15.619], [6.463, 5.228, 17.981], [8.812, 10.157, 19.636], [0.409, 10.448, 13.879], [7.71, 5.352, 15.853], [0.862, 3.099, 16.206], [6.432, 0.12, 12.301], [9.647, 2.124, 14.508], [2.94, 3.753, 11.899], [9.8, 10.218, 16.168], [3.74, 5.182, 17.795], [2.495, 5.062, 15.797], [4.965, 7.118, 13.946], [4.623, 8.656, 12.952]]}, "structure_after_r2SCAN": {"cell_angstrom": [10.5, 10.5, 29.0], "elements": "Si O O Si O O O O O O O O O O Si O O O O Si O Si O Si O O O Si O O Si O Si Si O O O O O Si O O Si Si Si Si Si O O O O O O Si Si O O O Si Si Si Si O O O O O O Si Si O O O O Hf O O Hf Hf O O Hf O O O O O Hf Hf O O Hf Hf O O Hf O O O O O Hf O O O Hf Hf Hf O O Hf O O O Hf O O O O O O O O Hf O Hf Hf Hf Hf O O O O O O O O Hf Hf Hf Hf O O O La O La Mg La O O O La La O O O O O O La Mg O", "tags": "1001111100110100100000001010110110011001000101000001100100111100111110012212212222211111122211212111212122211212122211221122112121112212122211111111111111111111111", "positions_angstrom": [[5.854, 5.406, 9.815], [6.033, 1.217, 6.288], [3.886, 8.082, 8.604], [1.914, 2.989, 12.327], [0.721, 2.248, 11.466], [9.682, 6.952, 11.196], [10.473, 0.641, 9.43], [8.424, 4.694, 11.646], [4.447, 2.524, 8.014], [1.002, 2.716, 5.251], [1.254, 4.123, 13.281], [8.895, 3.415, 9.324], [8.086, 0.843, 7.974], [1.25, 7.761, 9.601], [3.244, 1.565, 8.544], [6.092, 9.52, 7.82], [7.256, 6.968, 12.577], [9.304, 9.105, 8.023], [6.905, 5.936, 6.016], [1.547, 9.244, 5.855], [5.449, 5.414, 8.267], [9.769, 4.477, 8.484], [0.288, 3.91, 7.383], [2.596, 6.413, 5.978], [8.962, 0.176, 12.909], [10.462, 9.365, 5.576], [8.263, 10.128, 10.37], [6.982, 0.121, 6.99], [4.553, 5.802, 10.712], [2.499, 1.877, 13.332], [2.14, 1.703, 5.866], [7.114, 6.444, 10.127], [3.32, 5.421, 11.728], [4.805, 9.402, 8.791], [7.857, 9.764, 5.922], [6.413, 3.927, 10.207], [3.834, 5.718, 13.242], [8.753, 5.523, 7.793], [1.642, 5.239, 5.38], [10.707, 3.691, 14.476], [5.622, 3.816, 6.115], [9.032, 7.354, 5.959], [8.516, 5.862, 6.229], [6.802, 8.436, 15.764], [4.952, 2.414, 6.464], [1.149, 0.963, 10.519], [9.152, 8.893, 6.387], [4.192, 6.049, 5.958], [2.104, 0.169, 5.314], [2.278, 7.878, 5.273], [9.487, 4.816, 5.368], [7.932, 2.093, 11.357], [5.754, 7.143, 15.54], [5.515, 5.344, 6.631], [2.284, 7.912, 8.355], [5.202, 9.49, 10.315], [2.138, 6.531, 7.533], [2.01, 1.713, 7.502], [9.062, 10.437, 8.965], [0.622, 6.53, 10.462], [8.174, 6.297, 11.421], [7.931, 3.501, 10.632], [3.814, 0.082, 8.382], [1.738, 9.137, 7.458], [0.221, 5.256, 9.556], [2.576, 1.629, 9.988], [1.887, 6.172, 11.442], [1.604, 10.24, 11.452], [7.919, 0.521, 11.75], [0.465, 4.179, 5.793], [3.65, 2.209, 5.516], [4.16, 1.211, 17.163], [7.847, 10.305, 23.151], [2.599, 3.294, 23.168], [8.163, 8.552, 19.131], [2.599, 10.298, 23.156], [5.043, 6.791, 23.217], [2.891, 8.594, 19.09], [6.472, 3.294, 21.677], [10.287, 3.298, 23.214], [7.847, 3.301, 23.144], [1.226, 10.299, 21.685], [10.288, 6.801, 23.208], [1.544, 5.16, 17.566], [9.321, 3.36, 19.338], [1.621, 1.47, 17.493], [4.061, 10.354, 19.321], [2.763, 1.627, 15.695], [8.092, 5.036, 19.11], [2.599, 6.801, 23.167], [5.043, 3.289, 23.212], [1.229, 3.3, 21.694], [2.936, 5.033, 19.08], [2.778, 10.414, 14.763], [10.612, 5.049, 21.399], [5.502, 10.256, 17.788], [2.635, 8.546, 21.205], [1.503, 10.297, 19.498], [6.715, 10.179, 19.499], [6.22, 9.942, 15.649], [7.884, 8.548, 21.2], [10.703, 6.814, 18.07], [10.61, 8.55, 21.393], [1.494, 6.8, 19.591], [2.638, 5.051, 21.212], [9.142, 8.549, 22.782], [3.891, 1.541, 22.79], [8.153, 1.631, 19.067], [3.937, 3.274, 19.02], [7.885, 5.056, 21.196], [2.919, 1.51, 19.094], [5.042, 10.291, 23.215], [9.264, 6.766, 19.473], [10.288, 10.299, 23.208], [9.138, 1.549, 22.779], [7.882, 1.55, 21.193], [3.882, 3.269, 15.408], [6.709, 6.855, 19.552], [10.611, 1.552, 21.395], [5.355, 1.542, 21.393], [4.328, 8.552, 17.593], [7.232, 3.368, 15.434], [5.361, 5.045, 21.402], [3.891, 8.541, 22.79], [6.812, 3.326, 19.46], [5.409, 6.834, 17.908], [9.139, 5.049, 22.782], [10.686, 10.194, 17.688], [6.473, 10.295, 21.682], [1.461, 3.29, 19.49], [9.543, 8.425, 17.615], [1.52, 8.469, 17.59], [2.635, 1.554, 21.205], [5.359, 8.543, 21.399], [9.522, 5.1, 17.512], [7.848, 6.8, 23.161], [6.896, 1.306, 17.5], [1.229, 6.8, 21.69], [6.478, 6.795, 21.687], [3.894, 5.042, 22.795], [10.741, 3.344, 17.863], [6.871, 8.43, 17.478], [4.003, 6.773, 19.391], [9.514, 1.753, 17.447], [5.579, 3.316, 17.142], [10.244, 5.164, 14.902], [8.145, 1.238, 15.294], [6.343, 8.658, 11.622], [4.061, -0.068, 12.473], [8.167, 7.965, 15.141], [6.88, 5.375, 17.482], [9.244, 10.349, 19.17], [0.589, 10.504, 13.644], [8.076, 5.54, 15.367], [1.19, 3.196, 15.727], [6.489, 0.089, 12.313], [9.807, 2.448, 14.117], [3.036, 3.824, 11.502], [10.292, 10.438, 15.751], [4.14, 5.364, 17.282], [2.75, 5.18, 15.367], [5.372, 6.906, 13.584], [4.78, 8.476, 12.808]]}, "run_times": ["melt and quench of 2 cells with the learned potential PET-MAD, 64 runs (163 atoms): 2,056 to 5,463 s each on 4 vCPUs (AMD EPYC, Intel Xeon).", "r²SCAN relaxation, 126 runs (163 atoms): 130 to 1,142 s each on 16 vCPUs (AMD EPYC, Intel Xeon).", "HSE06 single point, 4 runs (163 atoms): 418 to 1,018 s each on 16 vCPUs (AMD EPYC, Intel Xeon)."]}